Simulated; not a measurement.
{"material": "amorphous Nb₀.₈P₀.₂O₂.₅ on 4H-SiC", "family": "amorphous insulators on GaN and silicon carbide", "design": {"channel": "4H-SiC", "host": "Nb", "guest": "P", "share": 0.2, "nitrogen": 0}, "what": "band alignment of amorphous Nb₀.₈P₀.₂O₂.₅ on 4H-SiC(0001)", "method": "The line-up is the mean of 10 stacks in r²SCAN, and the insulator's edges are the median of 6 vibrating cells in dielectric-dependent PBE0. All were quenched with the learned potential PET-MAD. The channel's edges are HSE06's, with spin–orbit coupling. The code is our DFT code, but for the channel's lattice and spin–orbit shift and the permittivity, which are VASP's. The interfaces are abrupt, with no interlayer. A stack has a gap if r²SCAN gives it over 0.3 eV at its one k-point. The others are averaged in, and the barriers are unsound if they are the majority. The optical permittivity is from r²SCAN in VASP.", "check_against_measurements": {"summary": "Barriers for holes were compared with 18 photoemission values from three groups, mostly of simple oxides on GaN. A change of insulator within one group's values was 0.63 eV off, against 1.03 eV for predicting no change, but among the metal oxides alone it was hardly better than predicting no change. Barriers for electrons failed the same check (1.6 eV off, no better than no change), and oxynitrides, the interface's own dipole and the other properties are unchecked.", "properties": {"barrier for holes": {"bar": "missed, with an error in a change of 0.63 eV, where 0.5 was allowed and predicting no change gives 1.03", "least_change_taken_as_resolved": "0.65 eV"}}, "failed": {"barrier for electrons": "an error in a change of 1.63 eV, against a bar of 0.50 and 1.60 for predicting no change"}}, "known_limit": "Against 12 measured cases on GaN and SiC, ten of this method's conduction edges were within about 0.8 eV, as often high as low. MgO's was about 3 eV too low, and that of an oxide of Al and Ti 1.5 eV too high. So a change in the barrier for electrons between insulators was no better than predicting none.", "caveats": ["By our own rule, a cell is partly crystallised if its cations' strongest Bragg peak is over half a perfect crystal's. Glassy ones have 0.15 to 0.4 of it, and some lie between.", "The hybrid's gaps of these glasses can miss those of real films by about 2 eV either way. Silica's is 9.9 eV against a measured 8.9 (Afanas'ev and Stesmans, 2000), and MgO's barriers on GaN are 2.3 eV for holes and 0.1 for electrons, against a measured 1.2 and 2.8 (Supardan and colleagues, 2019)."], "percent_of_stacks_with_a_gap": 100.0, "channel_gap_ev": 3.137, "values": {"electron_barrier_ev": 0.24, "hole_barrier_ev": 1.992, "insulator_gap_ev": 5.369}, "standard_errors_of_sampling": {"electron_barrier_ev": 0.155, "hole_barrier_ev": 0.172, "insulator_gap_ev": 0.136}, "partly_crystallised_but_counted_with_the_rest": {"stacks": "0 of 10", "cells_of_the_glass": "0 of 6"}, "definitions": "The barrier for holes is the channel's valence edge less the insulator's, and that for electrons is the insulator's conduction edge less the channel's. By our own rule, the glass's valence edge passes over one filled level for every 20 anions, which in oxides usually puts it 0.2 to 0.7 eV under the highest, and with nitrogen can put it further. Its conduction edge passes over up to as many empty levels that are spread over fewer than ten atoms.", "run_times": ["r²SCAN and HSE06 on the channel's crystal in our DFT code (8 atoms): 8 s on 16 vCPUs (Intel Xeon).", "melt, quench and vibrations of the glass with PET-MAD, 6 runs (105 atoms): 912 to 1,042 s each on 4 vCPUs (Intel Xeon).", "r²SCAN relaxation of the glass in our DFT code, 6 runs (105 atoms): 412 to 742 s each on 16 vCPUs (AMD EPYC, Intel Xeon).", "levels of the glass in our DFT code, once with HSE06 and twice with dielectric-dependent PBE0, 6 runs (105 atoms): 262 to 660 s each on 16 vCPUs (AMD EPYC).", "melt and quench of the insulator on the channel with PET-MAD, 10 runs (271 atoms): 1,289 to 2,453 s each on 16 vCPUs (AMD EPYC).", "r²SCAN relaxation of the stack in our DFT code, 10 runs (367 atoms): 304 to 1,024 s each on 16 vCPUs (AMD EPYC, Intel Xeon)."]}